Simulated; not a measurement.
{"formula": "Y4PtGa3", "space_group": "Imm2", "property": "surface energy and work function", "of": {"face": "(0 1 1)", "terminations": ["Y, with Pt at 0.58 Å beneath it as cut", "Y, with Ga at 0.60 Å and Y at 1.06 Å beneath it as cut"]}, "method": {"name": "r²SCAN on a slab", "program": "dft", "known_error": "In our r²SCAN tests, work functions were 0.2 eV too low on average and up to 0.7 (37 faces of 16 crystals), and five elements' mean surface energies within 21% of measurement; compounds' are untested."}, "notes": ["The surface stress is rough: in our test on one face of a metal, it went from 0.8 to 1.9 N/m with the mesh and the thickness.", "The cut breaks 18.2 Y–Ga (2.99 to 3.25 Å), 15.9 Y–Y (3.67 to 3.85 Å), 4.5 Y–Pt (3.01 Å) and 2.3 Pt–Ga (2.78 Å) bonds per nm², for the two new faces together.", "The slab's two sides differ, so its energy and stress are their means, and any pair of numbers is in the order of the terminations.", "The slab is bare and stoichiometric. A learned potential (PET-OMat) chose its cut and starting positions, from which r²SCAN relaxed it, with its middle held. A reconstruction may have been missed, and no other thickness was tried.", "The values leave out spin–orbit coupling."], "values": {"mean_surface_energy_J_per_m2": 1.46, "work_function_eV": [2.79, 2.74], "mean_tensile_surface_stress_averaged_over_directions_N_per_m": 0.3, "outer_atoms_move_out_from_slab_middle_A": [{"Y": -0.21}, {"Y": -0.25}]}, "structure": {"cell": {"a": 3.963, "b": 4.342, "c": 21.803}, "sites": [["Y", "2a", 0, 0, 0], ["Y", "2a", 0, 0, 0.3929], ["Y", "2b", 0, 0.5, 0.1357], ["Y", "2b", 0, 0.5, 0.75], ["Pt", "2a", 0, 0, 0.5302], ["Ga", "2a", 0, 0, 0.8562], ["Ga", "2b", 0, 0.5, 0.2818], ["Ga", "2b", 0, 0.5, 0.6099]], "relaxed_in": "r²SCAN", "starting_structure": "a calculated one, made by putting other elements into a structure from the Materials Project or the Crystallography Open Database and relaxing it with the learned potential PET-OMat", "slab": {"atoms": 24, "thickness_A": 12.8, "surface_cell": {"a": 3.96, "b": 11.29, "gamma": 79.9}}}, "ground_state": {"method": "r²SCAN", "program": "dft", "energy_above_hull_meV_per_atom": 20, "magnetic_order": "none"}, "notes_on_the_results": {"notes": ["Another cut of this face gives 1.49 J/m², as the mean of its two sides."]}, "run_times": {"this_property": ["The learned potential PET-OMat, first guess at the structure, which DFT may not use (8 atoms): 10 s on 4 vCPUs (AMD EPYC).", "The learned potential PET-OMat, screening and relaxations of candidate slabs, 3 runs (at most 112 atoms): from 45 s (1 face) to 4.0 min (15 faces) on 16 vCPUs (AMD EPYC), summing to 5.8 min.", "r²SCAN relaxation in a fixed cell, 6 runs (cell with vacuum): from 15 s (8 atoms, 90 k-points, 4 steps) to 3.7 min (24 atoms, 36 k-points, 6 steps) on 16 vCPUs, summing to 8.5 min.", "r²SCAN single point, 2 runs (8 atoms, 182 k-points, cell with vacuum): 63 to 64 s each on 4 vCPUs (Intel Xeon).", "r²SCAN single point, 7 runs: from 34 s (8 atoms, 1,105 k-points) to 2.9 min (24 atoms, 70 k-points, cell with vacuum) on 16 vCPUs, summing to 12 min.", "Together these used 7.1 vCPU-hours.", "These runs were for 6 cuts of its faces together."]}}